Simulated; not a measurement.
{"formula": "Ho4FeGa12", "space_group": "Im-3m", "property": "relaxed structure and formation energy", "method": {"name": "r²SCAN", "program": "our DFT code", "known_error": "On magnetic metals in our tests, it missed measured formation enthalpies by 0.08 eV per atom and volumes by 2% on average. Its competing phases and elements may have used one too. Put on one zero, their energies agreed within 0.13 meV per atom in nine of ten, but about one magnetic run in fifty ended in another state."}, "notes": ["A learned potential took the relaxation's first steps, and DFT finished it. No distortion of lower symmetry was looked for, except any that an order of spins or orbitals brings, so the crystal may be unstable against one.", "The hull is built from a list of measured and predicted phases of these elements, in the same method. Most of those were relaxed by a learned potential and then loosely by DFT, which in a few left the potential's cell as it was.", "The states at the Fermi level are averaged over about 0.1 eV.", "A label such as Ga1 counts that element's sites, in the structure's order.", "Our list of phases has no other structure of this formula, so none was compared.", "Ho is calculated as trivalent, with its 4f electrons held in the core, so their moment and levels are left out. Its PAW file is pslibrary's, regenerated with an added f projector that was set by agreement with VASP.", "Holding 4f in the core leaves false steps in formation energy from one lanthanide to the next. The energy above the hull mostly cancels these steps. r²SCAN puts the magnetic metals Cr, Fe and Co too low in energy beside many of their compounds, so one that has been made can seem unstable, most of all where that element is among its competing phases. In our tests, the formation energies of CoSb, Co₂P, Zr₂Co, HfCo₂, FeGe, FeSi and Cr₃Si lay about 0.1 to 0.2 eV per atom above measured ones, but those of Pt's alloys with Cr or Fe (CrPt₃, FePt, FePt₃ and Fe₃Pt) lay about as far below. A frozen 4f shell overstates the lanthanides' contraction. In our r²SCAN tests against measured cells, insulators' volumes were typically 2% too large with Pr or Nd and 1 to 2% too small with Dy to Tm, against 0.5% too large with Y, La or Lu.", "r²SCAN can give a metal moments that are too large, or that the real one lacks, and can choose the wrong order."], "structure": {"cell": {"a": 8.501}, "sites": [["Ho", "8c", 0.25, 0.25, 0.25], ["Fe", "2a", 0, 0, 0], ["Ga", "12d", 0.25, 0, 0.5], ["Ga", "12e", 0.2893, 0, 0]], "relaxed_in": "r²SCAN", "before_relaxation": {"source": "a measured one from the Crystallography Open Database", "space_group": "Im-3m", "cell": {"a": 8.508}, "sites": [["Ho", "8c", 0.25, 0.25, 0.25], ["Fe", "2a", 0, 0, 0], ["Ga", "12d", 0.25, 0, 0.5], ["Ga", "12e", 0.2814, 0, 0]]}}, "values": {"formation_energy_eV_per_atom": -0.559, "energy_above_hull_meV_per_atom": 2, "band_gap_eV": 0.0, "states_at_fermi_level_per_eV_per_atom": 0.25, "unenhanced_sommerfeld_coefficient_mJ_per_K2_per_mol_of_atoms": 0.6, "density_g_per_cm3": 8.39, "volume_Å3_per_atom": 18.07, "magnetic_order_without_4f_moments": "ferromagnetic", "kind_of_order_is_decided_in_this_method": true, "net_moment_without_4f_moments_μB_per_formula_unit": 1.85, "dimensions_of_bonding": 3, "is_polar": false, "nearest_neighbours_Å": {"Fe–Ga": 2.46, "Ga–Ga": 2.78, "Ho–Ga": 3.01}, "neighbours": {"Ho": "12 Ga (6 at 3.01 and 6 at 3.02 Å) [cuboctahedron]", "Fe": "6 Ga at 2.46 Å [octahedron]", "Ga1": "8 Ga (4 at 2.78 and 4 at 3.01 Å) and 4 Ho at 3.01 Å [cuboctahedron]", "Ga2": "1 Fe at 2.46 Å, 4 Ga at 2.78 Å and 4 Ho at 3.02 Å"}, "shortest_distances_of_other_pairs_Å": {"Ho–Fe": 3.68}, "lowest_mixture_of_other_formulas": [{"formula": "HoFeGa5", "space_group": "P4/mmm", "share_of_atoms": 0.412, "formation_energy_eV_per_atom": -0.391, "structure_is_by_analogy": true}, {"formula": "HoGa2", "space_group": "P6/mmm", "share_of_atoms": 0.353, "formation_energy_eV_per_atom": -0.751, "structure_is_from": "the Materials Project"}, {"formula": "HoGa3", "space_group": "P6_3/mmc", "share_of_atoms": 0.235, "formation_energy_eV_per_atom": -0.575, "structure_is_from": "the Materials Project"}], "energy_above_that_mixture_meV_per_atom": 2}, "measured": ["Measured at 298 K: a = 8.508 Å (Drake et al., Inorganic Chemistry, 2009; COD 4314514). The relaxed volume is 0.2% smaller. In the measured cell, the relaxed fractional coordinates put every atom within 0.07 Å of its measured place.", "The measured magnetic order of its Ho atoms is antiferromagnetic, from the magnetic susceptibility, on flux-grown crystals, at low temperature (Drake et al., Inorganic Chemistry, 2010). The calculation holds the 4f electrons of Ho in the core, and so leaves out their moments.", "The measured Néel temperature of its Ho atoms is 9 K, from the magnetic susceptibility's maximum, on flux-grown crystals (Drake et al., Inorganic Chemistry, 2010). The calculation holds the 4f electrons of Ho in the core, and so leaves out their moments.", "A real order can be non-collinear, or repeat over a longer distance than any of the few arrangements that are calculated.", "Measured: volume 18.11 Å³/atom (298 K, diffraction)."], "notes_on_the_results": {"notes": ["The formation energy is relative to hcp Ho (taken without spin, though weak 5d moments would lower it by about 20 meV per atom), ferromagnetic bcc Fe and α-Ga.", "The relaxed crystal is itself among the listed phases, one from the Materials Project, and the Materials Project or the COD lists a sample in its space group."]}, "run_times": {"relaxation_and_ground_state": ["The learned potential PET-OMat, first guess at the structure, which DFT may not use (17 atoms): 8 s on 4 vCPUs (AMD EPYC).", "Our DFT code, r²SCAN single point, 4 runs (17 atoms): from 13 s (3×3×3 k-mesh, spin-polarised) to 21 s (6×6×6 k-mesh, spin-polarised, light settings) on 4 vCPUs (AMD EPYC), summing to 66 s.", "Our DFT code, r²SCAN single point, 10 runs (spin-polarised): from 8 s (17 atoms, 6×6×6 k-mesh, light settings) to 2.4 min (68 atoms, 64 k-points, light settings) on 16 vCPUs (AMD EPYC), summing to 6.7 min.", "Our DFT code, r²SCAN relaxation, 3 runs (spin-polarised): from 16 s (17 atoms, 5×5×5 k-mesh, 4 steps) to 1.9 min (34 atoms, 128 k-points, 3 steps) on 16 vCPUs (AMD EPYC), summing to 3.5 min.", "Our DFT code, r²SCAN relaxation, 2 runs (34 atoms, spin-polarised): 8.0 min (144 k-points, 4 steps) and 15 min (75 k-points, 5 steps) on 32 vCPUs (AMD EPYC).", "Our DFT code, r²SCAN single point (34 atoms, 144 k-points, spin-polarised): 13 min on 16 vCPUs (AMD EPYC).", "Our DFT code, r²SCAN single point (34 atoms, 144 k-points, spin-polarised): 6.7 min on 32 vCPUs (AMD EPYC).", "Our DFT code, r²SCAN single point with band energies (17 atoms, 256 k-points, bands at 47 k-points, spin-polarised): 25 s on 16 vCPUs (AMD EPYC).", "Together these used 22 vCPU-hours."]}}